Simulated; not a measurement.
{"what": "The least recoil energy that knocks SiF off a surface, as in sputtering and in the ion step of plasma atomic layer etching", "surface": "α-cristobalite SiO₂(101) with 4.9 F per nm²", "kick": "It's given to the group SiF, led by its Si, along the outward normal. All its atoms get the same velocity, whereas a real collision usually hits one. Of a recoil of the Si alone, only 60% would be the motion of the group as a whole, so its threshold could be quite different.", "series": "Other records change the material, its ending, the modifier, its coverage, the kicked atoms or the angle.", "method": "Born–Oppenheimer molecular dynamics in plane-wave PAW DFT, with r²SCAN in VASP, a cutoff of 400 eV and no dipole correction. It has Γ alone, Gaussian smearing of 0.08 eV, whose free energy it follows, and the PAW files F, H, O and Si.", "search": "The kicked atoms are given one common velocity, and the rest start still, at 0 K. Velocity Verlet moves them on VASP's forces, with no thermostat and a time step that keeps each move under about 0.1 Å. As bonds stretch, the electrons are solved again from spin-polarised starts, and a lower state is taken. A trial near the threshold then goes back to about where that state became the lower. The energy that it still gains is added to the outward motion of the kicked atoms and their ligands. A trial ends once the leading atom has turned back, or has come clear, with whatever it carries, by 2.5 Å more than the covalent radii's sum and at least 4 Å, or by 0.8 Å less once it's over the whole slab and pulled by under 0.2 eV/Å. One that does neither in 1.6 ps or 700 steps, or that nears the slab's next image, counts as not leaving. One that is clear counts as leaving if it has energy to spare. That is its kinetic energy along the normal, less the binding that remains and the numerical drift of the total energy, of which a hot molecule, or one with atoms that weren't kicked, is charged only its rise's share. The binding comes from the slab and the fragment calculated apart, each neutral and as it stands. Kicks are tried until one that takes it off and one that doesn't lie within 6%. That assumes that a stronger kick never does less, which can fail where the atom runs into others or can take them with it. Where that seemed likely, a weaker kick was tried too.", "limits": "This is one site and one direction, and counts only the first flight. What leaves is taken to be neutral, and the electrons stay in their lowest state that was found. Their total spin is free to change, which a real flight may be too quick for, and would then cost more. There are no vibrations, which would spread the threshold, and no spin–orbit coupling, which would lower it for a heavy open-shell atom. It isn't the ion energy at which sputtering begins, since an ion passes on only part of its energy, and that has to be turned outwards.", "check_against_measurements": "Three thresholds in r²SCAN were checked against electron-beam damage. A threshold's largest part is the energy to free an atom, which was checked by 24 elements' cohesive energies, without zero-point or spin–orbit terms. In r²SCAN those are a mean of 0.36 eV (6%) off, and the differences between elements 0.51 eV (25%), of which 94% have the right sign. The three thresholds meet the marks that were set beforehand, and those differences miss theirs, of 20%. Neither check has a surface of this sort, so it's unchecked.", "slab": "F₈H₈O₅₆Si₃₂, over 163 Å². The slab was cut from the bulk crystal, with two sheets of tetrahedra. Its lowest layers are held at the bulk's places, and their cut bonds are capped with H. Its top was annealed with the learned potential PET-MAD-S 1.6, and r²SCAN+rVV10 then chose among several forms. Its lattice is r²SCAN+rVV10's, from our DFT code. Its free atoms were relaxed in r²SCAN in VASP, to a largest force of 0.04 eV/Å.", "threshold_in_r²SCAN": {"eV": 23.6, "between_eV": [22.92, 24.24], "found": "as the middle of those two kicks, to within 2.8%", "the_Si_leaves_just_above_it_as": "SiF", "ratio_to_the_frozen_removal_energy": 1.46}, "the_kicked_atoms": {"about": "In r²SCAN, before the kick. Bonds are judged by distance, up to 1.25 times the covalent radii's sum, but none is counted between a compound's cations, and only one for an H on a non-metal. Bader's charges scatter by about 0.1 e between like atoms.", "kicked_mass_Da": 47.1, "depth_of_the_Si_under_the_highest_atom_Å": 1.45, "bonds_to_the_rest_Å": {"Si–O": [1.61, 1.61, 1.61]}, "bonds_within_the_group_Å": {"Si–F": [1.57]}, "Bader_charges_e": {"the_kicked_Si": 3.24, "the_whole_group": 2.41, "mean_of_the_atoms_that_hold_it": {"O": -1.62}}, "the_slab's_gap_on_these_k_points_eV": 7.09}, "frozen_removal_energy": {"about": "The energy to take the kicked atoms far away with every atom frozen, theirs and the slab's, as single points on the r²SCAN structure. The slab and the free atoms are each neutral, and each the lowest that a few starting spins led to. The other methods start from r²SCAN's electronic states, and only rVV10 has long-range dispersion. Nothing relaxes, so it's more than a desorption energy.", "eV": {"r²SCAN": 16.16, "r²SCAN+rVV10": 16.32, "PBEsol": 16.26, "RPBE": 14.74, "HSE06": 16.02}, "the_methods": "agree that it costs energy", "spread_eV": 1.58, "spread_%_of_r²SCAN's": 9.8, "moments_in_r²SCAN_μB": {"free SiF": 1, "the slab that is left": 3.0}}, "trials_in_r²SCAN": [{"kick_eV": 22.92, "outcome": "the Si turned back", "after_fs": 187, "steps_calculated": 102, "highest_rise_of_the_group's_centre_Å": 3.36, "gained_by_changes_of_spin_state_eV": 0.03, "drift_of_the_total_energy_%_of_the_kick": 0.6}, {"kick_eV": 24.24, "outcome": "SiF leaves", "after_fs": 98, "steps_calculated": 73, "highest_rise_of_the_group's_centre_Å": 4.82, "kinetic_energy_along_the_normal_eV": 2.55, "binding_that_remains_eV": 1.2, "spare_eV": 1.24, "gained_by_changes_of_spin_state_eV": 0.04, "drift_of_the_total_energy_%_of_the_kick": 0.6}, {"kick_eV": 25.63, "outcome": "SiF leaves", "after_fs": 84, "steps_calculated": 72, "highest_rise_of_the_group's_centre_Å": 4.96, "kinetic_energy_along_the_normal_eV": 5.0, "binding_that_remains_eV": 0.7, "spare_eV": 4.16, "gained_by_changes_of_spin_state_eV": 0.01, "drift_of_the_total_energy_%_of_the_kick": 0.7}, {"kick_eV": 28.65, "outcome": "SiF leaves", "after_fs": 67, "steps_calculated": 67, "highest_rise_of_the_group's_centre_Å": 4.86, "kinetic_energy_along_the_normal_eV": 9.04, "binding_that_remains_eV": 0.73, "spare_eV": 8.21, "gained_by_changes_of_spin_state_eV": 0.03, "drift_of_the_total_energy_%_of_the_kick": 0.5}], "the_slowest_flight_that_left": {"about": "In r²SCAN, after the kick of 24.24 eV. The rise, the kinetic energy and the pull are along the normal, for the centre of mass of the kicked atoms with any ligands that hung on them, less any that have broken away. Their moment is that within the PAW spheres, which hold only part of it.", "columns": ["fs", "rise_Å", "kinetic_energy_eV", "the_cell's_potential_energy_eV", "pull_back_eV_per_Å", "moment_μB"], "rows": [[5.45, 0.53, 21.2, 2.92, 10.07, 0.0], [11.11, 1.02, 15.51, 7.66, 12.26, 0.0], [18.4, 1.54, 9.99, 12.02, 7.62, 0.34], [26.95, 2.04, 6.92, 14.78, 4.49, 0.24], [37.5, 2.56, 5.32, 16.62, 2.39, 0.0], [48.12, 3.03, 4.25, 16.83, 1.95, 0.0], [61.0, 3.54, 3.47, 18.72, 1.18, 0.0], [74.42, 4.02, 2.95, 18.51, 0.92, 0.11], [89.19, 4.52, 2.65, 18.62, 0.39, 0.18]], "hardest_pull_eV_per_Å": 12.26, "at_a_rise_of_Å": 1.02, "as_SiF_comes_clear": {"angle_from_the_normal_deg": 28, "kinetic_energy_of_its_sideways_motion_eV": 0.72, "kinetic_energy_of_its_rotation_and_vibration_eV": 1.42, "kinetic_energy_of_the_slab_eV": 2.42, "largest_move_of_an_atom_of_the_slab_Å": 0.54}}, "tests_of_the_method": {"The frozen removal energy in r²SCAN on a shifted 2×2 mesh": {"eV": 16.16, "difference_eV": 0.0, "difference_%": 0.0}}, "structure": {"about": "In Å, with atoms counted from 0.", "cell": [[12.857, 0.0, 0.0], [-2.052, 12.692, 0.0], [0.0, 0.0, 22.2]], "symbols": ["O", "O", "O", "O", "Si", "Si", "Si", "Si", "O", "O", "O", "O", "Si", "Si", "Si", "Si", "O", "O", "O", "O", "O", "O", "O", "O", "Si", "Si", "Si", "Si", "O", "O", "O", "O", "Si", "Si", "Si", "Si", "O", "O", "O", "O", "O", "O", "O", "O", "O", "O", "O", "O", "O", "O", "O", "O", "Si", "Si", "Si", "Si", "O", "O", "O", "O", "Si", "Si", "Si", "Si", "O", "O", "O", "O", "O", "O", "O", "O", "Si", "Si", "Si", "Si", "O", "O", "O", "O", "Si", "Si", "Si", "Si", "O", "O", "O", "O", "H", "H", "H", "H", "H", "H", "H", "H", "F", "F", "F", "F", "F", "F", "F", "F"], "positions": [[7.535, 10.621, 3.332], [5.86, 1.102, 3.332], [11.262, 7.448, 3.332], [2.133, 4.275, 3.332], [8.264, 12.061, 3.355], [6.589, 2.542, 3.355], [-0.866, 8.888, 3.355], [2.862, 5.715, 3.355], [9.266, 0.518, 3.774], [5.539, 3.691, 3.774], [10.942, 10.037, 3.774], [1.812, 6.864, 3.774], [3.929, 9.813, 3.843], [2.254, 0.294, 3.843], [7.656, 6.64, 3.843], [11.383, 3.467, 3.843], [5.402, 9.162, 3.898], [1.675, 12.335, 3.898], [9.129, 5.989, 3.898], [0.0, 2.816, 3.898], [4.058, 11.358, 4.29], [2.383, 1.84, 4.29], [7.785, 8.186, 4.29], [11.512, 5.013, 4.29], [6.907, 9.536, 4.345], [5.232, 0.017, 4.345], [10.634, 6.363, 4.345], [1.505, 3.19, 4.345], [9.48, 12.096, 4.414], [7.806, 2.577, 4.414], [0.351, 8.923, 4.414], [4.078, 5.75, 4.414], [9.104, 1.719, 4.848], [5.376, 4.892, 4.848], [10.778, 11.238, 4.848], [1.649, 8.065, 4.848], [2.952, 9.021, 4.866], [-0.775, 12.194, 4.866], [6.68, 5.848, 4.866], [10.407, 2.675, 4.866], [6.927, 10.151, 5.842], [5.252, 0.632, 5.842], [10.654, 6.978, 5.842], [1.525, 3.805, 5.842], [8.911, 1.137, 6.343], [5.183, 4.31, 6.343], [10.585, 10.656, 6.343], [1.456, 7.483, 6.343], [5.642, 8.456, 7.355], [1.915, 11.628, 7.355], [9.368, 5.283, 7.354], [0.239, 2.109, 7.354], [6.388, 9.889, 7.339], [4.713, 0.369, 7.339], [10.115, 6.715, 7.339], [0.985, 3.542, 7.339], [5.351, 11.046, 7.769], [3.676, 1.527, 7.768], [9.078, 7.873, 7.769], [-0.052, 4.7, 7.768], [9.51, 1.283, 7.84], [5.782, 4.456, 7.84], [-1.671, 10.801, 7.839], [2.055, 7.628, 7.839], [10.981, 0.626, 7.92], [7.252, 3.798, 7.92], [-0.201, 10.144, 7.919], [3.526, 6.971, 7.919], [2.195, 9.178, 8.269], [-1.532, 12.352, 8.267], [5.922, 6.006, 8.268], [9.649, 2.833, 8.267], [5.033, 7.341, 8.342], [1.306, 10.514, 8.342], [8.76, 4.168, 8.341], [12.488, 0.995, 8.341], [7.604, 9.926, 8.399], [5.929, 0.407, 8.399], [11.33, 6.752, 8.399], [2.201, 3.579, 8.399], [5.178, 12.255, 8.824], [3.503, 2.736, 8.824], [8.905, 9.082, 8.824], [-0.224, 5.908, 8.823], [8.53, 0.507, 8.854], [4.802, 3.68, 8.854], [10.206, 10.026, 8.853], [1.076, 6.852, 8.853], [8.755, 12.333, 2.0], [7.08, 2.814, 2.0], [-0.375, 9.16, 2.0], [3.353, 5.987, 2.0], [3.405, 9.703, 2.474], [1.73, 0.184, 2.474], [7.132, 6.53, 2.474], [10.859, 3.357, 2.474], [5.067, 7.907, 9.816], [1.34, 11.08, 9.816], [8.796, 4.734, 9.816], [12.526, 1.561, 9.815], [4.957, 11.688, 10.276], [3.282, 2.167, 10.275], [8.684, 8.515, 10.275], [-0.445, 5.34, 10.275]], "held_atoms": [0, 1, 2, 3, 4, 5, 6, 7, 8, 9, 10, 11, 12, 13, 14, 15, 16, 17, 18, 19, 20, 21, 22, 23, 24, 25, 26, 27, 28, 29, 30, 31, 88, 89, 90, 91, 92, 93, 94, 95], "kicked_atoms": [80, 100], "direction_of_the_kick": [0, 0, 1], "moves_of_over_0.2_Å_by_the_end_of_the_trial_at_24.24_eV": {"O 49": [0.12, -0.17, -0.02], "O 50": [0.17, -0.23, 0.08], "O 51": [-0.36, 0.02, -0.01], "Si 53": [0.11, -0.19, 0.05], "O 56": [-0.05, -0.02, 0.22], "O 57": [0.24, 0.01, -0.05], "Si 60": [-0.22, -0.2, 0.37], "O 64": [-0.15, -0.16, 0.23], "O 71": [-0.23, -0.14, 0.42], "O 76": [0.2, -0.03, -0.23], "O 77": [-0.11, 0.01, 0.35], "O 79": [0.0, -0.34, -0.11], "Si 80": [0.35, 0.77, 4.78], "O 84": [0.03, -0.15, 0.52], "O 85": [-0.08, 0.21, 0.1], "O 86": [0.16, -0.16, 0.02], "F 100": [0.83, 1.7, 4.89]}}, "run_times": ["r²SCAN relaxation in VASP (104 atoms): 497 s on 32 vCPUs (AMD EPYC).", "single point in VASP (r²SCAN), 7 runs (102 to 104 atoms): 70 to 703 s each on 32 vCPUs (AMD EPYC, Intel Xeon).", "single points of a free atom or molecule in VASP, in several spin states (r²SCAN), 4 runs (2 atoms): 50 to 64 s each on 16 vCPUs (AMD EPYC, Intel Xeon).", "a leg of a r²SCAN trajectory in VASP, 13 runs (104 atoms): 664 to 4,729 s each on 32 vCPUs (AMD EPYC, Intel Xeon).", "single points in VASP (r²SCAN, r²SCAN+rVV10, PBEsol, RPBE), 2 runs (102 to 104 atoms): 120 to 422 s each on 32 vCPUs (AMD EPYC).", "single points of a free atom or molecule in VASP, in several spin states (r²SCAN, r²SCAN+rVV10, PBEsol, RPBE) (2 atoms): 87 s on 16 vCPUs (AMD EPYC).", "r²SCAN single point in VASP, with Bader's charges by critic2 (104 atoms): 110 s on 32 vCPUs (AMD EPYC).", "single points in VASP (r²SCAN, HSE06), 2 runs (102 to 104 atoms): 410 to 813 s each on 32 vCPUs (AMD EPYC).", "single points of a free atom or molecule in VASP, in several spin states (r²SCAN, HSE06) (2 atoms): 59 s on 16 vCPUs (AMD EPYC)."]}